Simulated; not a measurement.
{"formula": "NaAgPb2Cl6", "space_group": "R3", "property": "band gap", "method": {"name": "HSE06, without phonons or spin–orbit coupling, but for the values that name the coupling", "program": "dft", "known_error": "In our tests on 56 compounds of Tl, Pb or Bi, HSE06 without spin–orbit coupling missed the measured gap by 0.5 eV on average, and was usually too wide."}, "notes": ["HSE06's band edges were sought on its k-mesh, at points where the ground state's bands lie at or near their edges, and where its own levels pointed to a narrower gap. So a place that symmetry doesn't fix is usually taken from those bands, and is only rough.", "The change that spin–orbit coupling makes to the gap is from HSE06 made self-consistent with it.", "If this is a halide perovskite, its gap with the coupling is far too narrow: in our tests by 0.5 eV with germanium, and in static cubic cells by 1.1 to 2.1 with tin and 1.5 with lead.", "Coordinates of k are in the reciprocal axes of the conventional cell."], "values": {"band_gap_eV": 4.67, "gap_type": "indirect", "valence_top_at": "Γ", "conduction_bottom_at": "near k = (0.47, −0.33, 0.59)", "least_direct_gap_eV": 4.71, "least_direct_gap_at": "near k = (0.09, 0.27, 0.38)", "band_gap_with_spin_orbit_eV": 3.7, "gap_type_with_spin_orbit": "direct, or nearly so", "least_direct_gap_with_spin_orbit_eV": 3.7}, "structure": {"cell": {"a": 7.206, "c": 18.291}, "sites": [["Na", "3a", 0, 0, 0], ["Ag", "3a", 0, 0, 0.4945], ["Pb", "3a", 0, 0, 0.2066], ["Pb", "3a", 0, 0, 0.7038], ["Cl", "9b", 0.0291, 0.7205, 0.5995], ["Cl", "9b", 0.0284, 0.3082, 0.1005]], "relaxed_in": "r²SCAN+rVV10", "starting_structure": "a calculated one from the Alexandria database"}, "ground_state": {"method": "r²SCAN+rVV10", "program": "dft", "energy_above_hull_meV_per_atom": 49, "band_gap_eV": 3.77, "band_gap_with_spin_orbit_eV": 2.81, "magnetic_order": "none"}, "run_times": {"this_property": ["HSE06 single point with band energies, 2 runs (10 atoms): 18 s (16 k-points, bands at 4 k-points) and 20 s (25 k-points, bands at 6 k-points) on 16 vCPUs (Intel Xeon).", "HSE06+SOC single point with band energies (10 atoms, 16 k-points, bands at 4 k-points): 3.4 min on 16 vCPUs (Intel Xeon).", "Together these used 65 vCPU-minutes."]}}